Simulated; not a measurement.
{"formula": "Zn2VO(PO4)2", "space_group": "I4cm", "property": "refractive index and optical absorption", "method": {"name": "r²SCAN+U by independent particles, moved to HSE06's gap, without excitons, local fields, phonons or spin–orbit coupling", "program": "dft", "known_error": "We have no test on magnets, and in our tests on 54 other crystals with direct gaps over 1.2 eV, it missed the refractive index measured below the gap by 3% on average."}, "notes": ["In a magnet one shift for all transitions is crude, and those within an ion's own shell, which colour many such crystals, are missing.", "The onsets share the error of HSE06's gap. In our tests on seven magnetic oxides of Ti or V, HSE06's gap was 0.9 to 2.2 eV wider than the measured one.", "Coordinates of k are in the reciprocal axes of the conventional cell.", "The remaining notes are on the crystal's structure and ground state.", "r²SCAN+U can choose the wrong magnetic order, or give one to a crystal that really has none.", "A U can give moments to a compound with one d electron that really has none, as it does the metal SrVO₃, and VO₂, whose ions really pair."], "caution": "Some of these results are doubtful; see the notes after them.", "values": {"refractive_index_at_long_wavelengths": 1.67, "electronic_permittivity": 2.8, "refractive_index_at_589_nm": 1.69, "refractive_index_at_589_nm_by_polarisation": {"across c": 1.66, "along c": 1.75}, "birefringence_at_long_wavelengths": 0.087, "birefringence_at_589_nm": 0.092, "abbe_number": 54, "onset_of_direct_absorption_at_1_per_μm_eV": 4.76, "onset_above_band_gap_eV": 0.02, "onset_of_direct_absorption_at_10_per_μm_eV": 6.78, "direct_absorption_at_589_nm_per_μm": 0, "efficiency_of_an_ideal_solar_cell_0.5_μm_thick_by_direct_absorption_percent": 0.0}, "structure": {"cell": {"a": 8.91, "c": 9.07}, "sites": [["Zn", "8c", 0.1182, 0.6182, 0], ["V", "4a", 0, 0, 0.164], ["P", "8c", 0.1937, 0.6937, 0.6448], ["O", "4a", 0, 0, 0.3382], ["O", "8c", 0.105, 0.605, 0.5275], ["O", "8c", 0.1493, 0.6493, 0.797], ["O", "16d", 0.1354, 0.173, 0.6121]], "relaxed_in": "r²SCAN+U (U = 1 eV on V)", "starting_structure": "a measured one from the Crystallography Open Database"}, "ground_state": {"method": "r²SCAN+U", "program": "dft", "energy_above_hull_meV_per_atom": 5, "magnetic_order": "antiferromagnetic"}, "notes_on_the_results": {"notes": ["Every transition is moved up by 1.69 eV, which makes the least direct gap 4.75 eV, as in HSE06. That is also its band gap, to within 0.02 eV.", "The transition across r²SCAN+U's least direct gap, at the zone-boundary point k = (0.5, 0.5, 0), is forbidden or nearly so: its Kane energy 2|p|²/m is under 0.01 eV. The first transition at that point whose mean Kane energy is 1 eV or more lies 2.59 eV higher.", "Some polarisation reaches 1 per μm at 4.75 eV, but from 4.85 to 5.51 eV none does, and only at 6.07 eV do they all. By axis, it is first reached at 4.75 eV across c and 6.00 eV along c. In between, the strongest absorption falls back to 0.00 per μm, at 5.01 eV.", "Up to 12 eV, the mean ε₂, smoothed, has peaks of 0.13 at 5.6 eV, 2.3 at 7.4 eV, 2.2 at 8.2 eV and 2.4 at 8.9 eV.", "A weaker band lies below the main absorption, and the onset at 1 per μm may be either's."]}, "run_times": {"this_property": ["HSE06 single point with band energies (28 atoms, 16 k-points, bands at 4 k-points, spin-polarised): 90 s on 16 vCPUs (AMD EPYC).", "r²SCAN+U single point with independent-particle optics, 2 runs (28 atoms, 5×5×5 k-mesh, spin-polarised): 54 s (1 k-point for the optics, 53 empty bands) and 9.3 min (90 empty bands) on 16 vCPUs (AMD EPYC).", "Together these used 3.1 vCPU-hours."]}}